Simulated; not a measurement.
{"property": "core-level binding energies and their shifts (XPS)", "surface": "α-cristobalite SiO₂(101) with 4.9 single silanols per nm²", "species": "GaBr3 (gallium tribromide), adsorbed whole. Its Ga is bonded to 1 O of the surface. It accepts 2 hydrogen bonds.", "structure_from": "r²SCAN+rVV10 in our DFT code relaxed it, after a search with a learned potential. It's the lowest structure found in which the adsorbate stays whole, and its reactions, which may lead lower, weren't searched for. In that functional it lies at -1.23 eV from the clean slab and the free adsorbate.", "series": ["Core levels after adsorption of compounds of Ga on α-cristobalite SiO₂(101) with 4.9 single silanols per nm², changing the ligands", "Core levels after adsorption of the compounds MBr3 on α-cristobalite SiO₂(101) with 4.9 single silanols per nm², changing the central atom M", "Core levels after adsorption of GaBr3 on the metals, nitrides and oxides that meet in selective deposition, changing the surface"], "slab": "The slab was cut from the bulk crystal, with two sheets of tetrahedra. Its lowest layers are held at the bulk's places, and their cut bonds are capped with H. Its top was annealed with the learned potential PET-MAD-S 1.6, and r²SCAN+rVV10 then chose among several forms. Here its cell has 64 O, 32 Si, 16 H, Ga and 3 Br in all, on 1.63 nm², which makes 0.61 of the added species per nm².", "definition": "A binding energy is the energy that takes one electron out of that atom's core shell, with the other electrons relaxed and the nuclei held, as in the main line of an X-ray photoelectron spectrum (XPS). It counts from the clean face's vacuum level, with the substrate's own lines held where they are on the clean face, as spectra are aligned in practice. A measured spectrum counts from the sample's Fermi level, and so lies several eV lower, so it's the distances between the lines here, the substrate's included, that compare with one. A shift is this line less the other, so that a positive one is a higher binding energy. Its initial-state part is the change in the depth of the shell's Kohn–Sham level without a hole, and its final-state part is the rest, which is negative where the hole is better screened. Satellites, multiplets and vibrations are left out.", "method": "Plane-wave PAW DFT in VASP 6.6.1, in r²SCAN, HSE06 and PBEsol, all on that one structure, with a cutoff of 450 eV, real-space projectors, Gaussian smearing of 0.05 eV, the Γ point, and the Coulomb kernel cut off across the vacuum. The PAW files are O, Si_GW, H, Ga_d and Br_GW. Each energy is the difference of two self-consistent total energies, with and without the hole (ΔSCF). The hole is spherical and has no spin, and the rest of the core is frozen. The runs have no spin. The electron leaves the slab. Our own classical correction turns the thin slab, with a hole in every cell, into a thick solid with one hole. It treats the hole as a charge in a layered dielectric (after Komsa and Pasquarello, Phys. Rev. Lett. 110, 095505, 2013), whose permittivity is the slab's own answer to a field in r²SCAN. With a hole the bands' fillings are held, with few or no empty bands, so VASP's warnings of too few bands and of their order are expected. The energy is minimised until a step gains under 3 meV, or for at most 16 steps (twice, if those still gain over 30), in PBEsol from the ground state's orbitals, and then in each other functional from the last one's. That aims at the state which grows out of the ground state, though where the hole pulls an empty level down, electrons can drift into it. Charges are Bader's, from critic2, and count the hole's own. They're only a rough guide to a shift, since a hole makes its atom's basin swell, and the border between two atoms of one element moves easily. So a species' gain of Bader electrons overstates what the hole draws from the slab, most of all where its atom is bonded to the surface. A bond here is a distance within about 0.4 Å of the sum of two covalent radii.", "scale": "The calculation gives only differences, so each functional is made to match one measured line of each element, which no shift depends on: Ga 2p3/2 at 1116.4 eV from the Fermi level in gallium (as given by the X-Ray Data Booklet), with HSE06 made to match r²SCAN on GaMe3 gas instead; Br 3d5/2 at 77.36 eV in HBr gas (as given by Beach, 1985); O 1s at 539.9 eV in H2O gas (as given by Ozaki et al., 2016); Si 2p3/2 at 107.1 eV in SiH4 gas (our estimate from the 107.3 eV that Ozaki et al., 2016 give for Si 2p, which we take for the doublet's centre). ", "known_errors": "Our lab check was on OH, water and small molecules on oxides, half of them on TiO₂. r²SCAN missed 14 measured shifts between two lines of one element in one sample by 0.30 eV on average, or 11% of their mean size (HSE06 by 0.31 eV and PBEsol by 0.29 eV), and by 1.1 at most, and had the right sign in 14 of the 14 of 0.2 eV or more. It missed 4 distances between lines of unlike elements by 0.34 eV on average, or 0.16% (HSE06 by 0.26 eV and PBEsol by 0.53 eV), and by 0.5 at most. That met our own marks. It had no case like this one, with such a species on this sort of substrate, so these values' errors may be larger. The scale of Ga is set in a metallic crystal, and carries over to other materials less well. On such scales r²SCAN's binding energies of gases were off from measurements by -0.1 to +0.1 eV for Sn, -1.2 to -0.3 eV for Ti, -1.1 to -0.3 eV for Cr, +0.3 to +0.4 eV for Fe and +0.2 to +0.9 eV for Co (at most 0.3%), and no other element was tested. A distance between such a line and another element's has that error too, and shifts between like compounds should be surer. On the molecules by which we chose the PAW files, r²SCAN's shifts differed on average from those of all-electron PySCF, whose whole core relaxes, by 0.04 eV for Ga (2%; 4 molecules; 0.29 eV in the final-state part alone), 0.08 eV for Br (3%; 4 molecules; 0.01 eV in the final-state part alone), 0.03 eV for O (2%; 8 molecules; 0.05 eV in the final-state part alone) and 0.18 eV for Si (7%; 6 molecules; 0.11 eV in the final-state part alone). In tests on a few insulators and semiconductors, a line moved by 0.03 eV on average and 0.16 at most with the holes twice as far apart, at the same coverage (21 holes, in PBEsol); by 0.03 eV on average and 0.10 at most with a thicker slab (9 holes, in PBEsol); by 0.01 eV on average and 0.08 at most with a finer k-mesh (15 holes, in PBEsol); by 0.03 eV on average and 0.13 at most with a cutoff of 600 eV and exact projectors (9 holes, in r²SCAN). Between our thin slabs of one compound, the distance of the substrate's own lines from each other varies by up to about 0.4 eV (0.7 in SrTiO₃). No shift of a surface species from a free molecule was checked against measurements, and such a one also has the error of the face's vacuum level. The lines are for this coverage, and include the field of the species in the other cells. In three PBEsol tests outside metals, a quarter of the coverage moved a line by 0.14 to 0.37 eV, or 14 to 27% of the species' change to the vacuum level. A line also depends on its structure: bonds 0.02 Å shorter moved one molecule's Hf 4f by 0.22 eV.", "substrate": {"about": "Its own lines are of a hole on one atom near the clean slab's middle, which is only 4 Å under its outermost atoms, moved by their initial-state shifts to the mean of that element's atoms there.", "binding_energy_eV": {"Si 2p3/2": {"r²SCAN": 108.64, "HSE06": 108.69, "PBEsol": 108.4}, "O 1s": {"r²SCAN": 537.97, "HSE06": 537.95, "PBEsol": 537.94}}, "electronic_permittivity_in_the_slab's_middle_in_r²SCAN": 2.2, "change_of_the_vacuum_level_from_the_clean_face's_in_r²SCAN_eV": 0.42}, "lines": [{"line": "Ga 2p3/2", "atom": "Ga1", "which_is": "Ga in GaBr3, bonded to 3 Br, and to O of the surface", "atoms_like_it_with_itself": 1, "bond_lengths_ang": {"Br": [2.27, 2.3, 2.31], "surface O": [2.01]}, "height_over_the_clean_face's_outermost_heavy_atom_ang": 1.9, "binding_energy_eV": {"r²SCAN": 1124.4, "HSE06": 1124.48, "PBEsol": 1124.15}, "shifts": [{"from": "free GaBr3's Ga bonded to 3 Br", "eV": {"r²SCAN": -1.36, "HSE06": -1.37, "PBEsol": -1.37}, "initial-state_part_in_r²SCAN_eV": -0.82, "final-state_part_in_r²SCAN_eV": -0.54}], "in_r²SCAN": {"bader_charge_without_and_with_the_hole_e": [1.48, 1.7], "species'_gain_of_bader_electrons_with_the_hole": 0.12, "correction_for_the_hole's_images_already_included_eV": 2.26}}, {"line": "Br 3d5/2", "atom": "Br2", "which_is": "Br in GaBr3, bonded to Ga", "atoms_like_it_with_itself": 3, "bond_lengths_ang": {"Ga": [2.31]}, "hydrogen_bonds": ["accepted from O, 2.44 Å from the H"], "height_over_the_clean_face's_outermost_heavy_atom_ang": 2.4, "binding_energy_eV": {"r²SCAN": 75.19, "HSE06": 75.2, "PBEsol": 75.2}, "shifts": [{"from": "free GaBr3's Br bonded to Ga", "eV": {"r²SCAN": -1.16, "HSE06": -1.16, "PBEsol": -1.16}, "initial-state_part_in_r²SCAN_eV": -0.56, "final-state_part_in_r²SCAN_eV": -0.6}], "in_r²SCAN": {"bader_charge_without_and_with_the_hole_e": [-0.51, 0.17], "species'_gain_of_bader_electrons_with_the_hole": 0.09, "range_of_the_like_atoms'_initial-state_shifts_from_this_one_eV": [-0.28, 0.02], "correction_for_the_hole's_images_already_included_eV": 2.28}}, {"line": "O 1s", "atom": "O3", "which_is": "surface O bonded to H and Si, and to Ga of the species", "atoms_like_it_with_itself": 1, "bond_lengths_ang": {"H": [0.98], "Si": [1.68], "species Ga": [2.01]}, "hydrogen_bonds": ["donated to O, 2.04 Å from the H"], "height_over_the_clean_face's_outermost_heavy_atom_ang": -0.1, "binding_energy_eV": {"r²SCAN": 539.49, "HSE06": 539.5, "PBEsol": 539.38}, "shifts": [{"from": "the substrate's own line", "eV": {"r²SCAN": 1.52, "HSE06": 1.55, "PBEsol": 1.43}, "initial-state_part_in_r²SCAN_eV": 1.58, "final-state_part_in_r²SCAN_eV": -0.06}], "in_r²SCAN": {"bader_charge_without_and_with_the_hole_e": [-1.48, null], "correction_for_the_hole's_images_already_included_eV": 2.11}}], "agreement_of_the_functionals": {"shifts_whose_sign_they_agree_on": 3, "shifts_whose_sign_they_disagree_on": 0, "their_mean_span": "0.05 eV, or 3% of the shifts' mean size"}, "clean_face's_top_atoms'_binding_energies_in_r²SCAN_eV": ["O bonded to H and Si, 0.3 Å deep: 538.52", "O bonded to 2 Si, 1.3 Å deep: 538.13", "O bonded to 2 Si, 1.9 Å deep: 538.04", "O bonded to 2 Si, 2.9 Å deep: 537.98"], "structure": {"about": "In Å, with z along the outward normal. The atoms with lines are numbered, and the rest of the species and the slab's nearest atoms follow.", "cell_ang": [[12.857, 0.0, 0.0], [-2.052, 12.692, 0.0], [0.0, 0.0, 21.0]], "atoms": ["Ga1 0.00 0.00 0.00", "Br2 -1.68 -1.48 0.55", "O3 0.29 -0.52 -1.92", "Br 2.03 -0.42 0.93", "Br -0.62 2.20 -0.26", "H 0.31 -1.49 -2.03", "Si 0.47 0.37 -3.34", "H -3.02 -0.94 -1.41", "O 0.64 -0.77 -4.46", "H -2.96 2.47 -1.30", "O -0.88 1.19 -3.61", "O 1.72 1.35 -3.20", "O 0.55 -3.50 -2.27", "H 1.41 -3.62 -1.82", "O -3.30 -0.47 -2.21", "O 2.83 -1.92 -3.63", "O -3.64 2.98 -1.77", "Si 1.70 -1.95 -4.78"]}, "run_times": ["the ground state of a slab in VASP, in PBEsol and then r²SCAN and then HSE06, with its answer to a field (116 atoms): 1,618 s on 16 vCPUs (Intel Xeon).", "a core hole of a slab in VASP, in PBEsol and then r²SCAN and then HSE06, 3 runs (116 atoms): 585 to 1,562 s each on 16 vCPUs (AMD EPYC, Intel Xeon)."]}